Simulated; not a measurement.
{"title": "SiH₂Cl₂(g) → SiH₂Cl* + Cl*, at two neighbouring atoms of a step's edge (bare C and bare C) on otherwise H-covered 4H-SiC(0001) with bilayer steps", "sort": "dissociative adsorption", "process": "epitaxy on 4H-SiC from the vapour, or its doping, pretreatment or contamination", "equation": "SiH₂Cl₂(g) → SiH₂Cl* + Cl*", "surface": "H-covered 4H-SiC(0001) with bilayer steps: the face that ends in Si, with a strip of the top bilayer, four zigzag chains wide, that runs along ⟨11-20⟩ and repeats every eight. The slab is two atomic layers thinner between the strips. The site is at the edge that ends in atoms with one dangling bond each. At the other edge, a top atom of Si is bonded to the lower terrace, and one of C bears two H. The terraces are far narrower than an off-axis wafer's, and only one of the polytype's two sorts of bilayer is on top. Each dangling bond bears H, except at the reacting site. The site is two neighbouring atoms of a step's edge (C and C), which are bare. What it costs to uncover a site isn't counted. In the equation, * marks a group on the surface.", "molecules": ["dichlorosilane"], "series": [{"series": "dissociative adsorption, as the face changes (reaction: SiH₂Cl₂(g) → SiH₂Cl* + Cl*; crystal: 4H-SiC; cover of the other sites: H)", "what_changes": "the face", "here": "(0001) with bilayer steps, at two neighbouring atoms of a step's edge (bare C and bare C)"}, {"series": "dissociative adsorption, as the reaction changes (crystal: 4H-SiC; face: (0001) with bilayer steps; cover of the other sites: H; at two neighbouring atoms of a step's edge (bare C and bare C))", "what_changes": "the reaction", "here": "SiH₂Cl₂(g) → SiH₂Cl* + Cl*"}, {"series": "dissociative adsorption, as the site changes (reaction: SiH₂Cl₂(g) → SiH₂Cl* + Cl*; crystal: 4H-SiC; face: (0001) with bilayer steps; cover of the other sites: H)", "what_changes": "the site", "here": "at two neighbouring atoms of a step's edge (bare C and bare C)"}], "method": {"slab": "The slab has 6 atomic layers, and was built at the bulk's r²SCAN+rVV10 lattice constants. Its lowest two layers are held, as is the underside's ending of H. The top's reconstruction and cover were chosen, and weren't tested against others. For this record DFT relaxed all but the 96 held atoms of the slab's 222 (Si₈₀C₈₀H₆₂), in a periodic cell of 12.30 by 21.30 Å at 90° (2.62 nm²) that is 22.5 Å high.", "dft": "Plane-wave PAW DFT in our DFT code, with a cutoff of 510 eV (around which the plane waves fade out), the single k-point (0.25, 0.25), Gaussian smearing of 0.02 eV and a dipole correction. Each gas is one molecule in a box, at the same cutoff. Structures were converged on r²SCAN+rVV10's own forces, to 0.03 eV/Å unless a doubt says otherwise, by our optimiser, in which a learned potential only chooses the next point. Each energy is then a single point with a search for lower electronic states, magnetic ones included. The values in HSE06-D3(BJ), rev-vdW-DF2, RPBE and ωB97M-V are such single points on r²SCAN+rVV10's structures, and not those methods' own minima or saddles. RPBE has no dispersion term, so can put a state that dispersion binds, as it does a large adsorbed molecule, far too high.", "search": "Paths were searched with the potential PET-MAD (PET-MAD-S 1.6, learned from r²SCAN without spin), with D3(BJ) added. From 2 choices of reacting atoms it relaxed 284 poses with the bonds half made, tried to climb from 2 of them to saddles, and drove the bonds from 30 other starts, and found 30 paths, repeats included. One of the lowest paths was then tried in DFT. A path, or another reaction altogether, may exist.", "zero_point_terms": "They are harmonic, from the vibrations of 15 atoms at and around the reacting bonds, with all the others held. Each is for r²SCAN+rVV10's own states, and needn't suit a method whose value is between others.", "warnings": "The optimiser's points go through the program's interface for dynamics, which can warn of a trajectory's energy whenever the search jumps to an unrelated structure. A real change of electronic state at a given structure shows against its single point, and is then listed as a doubt."}, "known_errors": ["This sort of step missed our check against measurements. Against 3 measured activation energies of hydrides' and HCl's sticking on Si(001) and Ge(001), with zero-point terms added and the lowest of our mechanisms for each, r²SCAN+rVV10 was off by 0.33 eV on average (98% of their mean size), and too low in each. On the same structures the error was 0.26 eV (77%) in HSE06-D3(BJ), 0.21 eV (62%) in rev-vdW-DF2, 0.19 eV (57%) in RPBE. An apparent activation energy of sticking is only a rough measure of the saddle's energy from the gas.", "In 94 random steps of this kind, a second search with two to four times the tries found a path more than 0.1 eV lower, or one with no barrier, in 6, where barriers averaged 1.0 eV. Six slower ones hadn't ended, and neither search can find a mechanism that wasn't among its routes.", "On our structures, mostly of non-metals, VASP's single points repeated 133 of r²SCAN+rVV10's barriers to 0.008 eV on average (1% of their mean size), and 159 reaction energies to 0.012 eV (1%). A finer k-mesh moved such values by under 0.01 eV on average (under 1%), and by 0.17 eV at most.", "Energies are electronic ones, extrapolated to no smearing, with no zero-point, thermal or entropy terms and no spin–orbit coupling. They hold for this slab and coverage, and the slab's size wasn't varied for this case."], "reacting_bonds": {"where_the_product's_search_began": "SiH₂Cl goes to a surface C atom and Cl to the other", "bonds_to_form": ["Si223–C31", "Cl224–C30"], "bonds_to_break": ["Si223–Cl224"]}, "outcome": "No path for this step was found, so the barrier is unknown. One search ended thus: “The path has a hump, at which no saddle was found.” The product is the lowest that a separate search with the potential found, relaxed by DFT.", "values": [{"quantity": "barrier", "definition": "No path was found.", "eV": null}, {"quantity": "adsorption energy", "definition": "The energy of the adsorbed complex less that of the reactants apart. It's negative where the gas binds, before it reacts. Only places near the reacting sites were searched.", "eV": {"r²SCAN+rVV10": -0.33, "HSE06-D3(BJ)": -0.49, "rev-vdW-DF2": -0.34, "RPBE": 0.2, "ωB97M-V": -0.42}, "agreement": "The slab's 4 methods with dispersion agree on the sign, and span 0.16 eV, or 48% of r²SCAN+rVV10's value. RPBE, without dispersion, has the opposite sign to r²SCAN+rVV10.", "zero_point_term_to_add_eV": {"r²SCAN+rVV10": 0.01}}, {"quantity": "reaction energy", "definition": "The energy of the surface after the step less that of the reactants apart. It's negative where the step releases energy.", "eV": {"r²SCAN+rVV10": -1.55, "HSE06-D3(BJ)": -2.09, "rev-vdW-DF2": -1.8, "RPBE": -0.49, "ωB97M-V": -2.15}, "agreement": "The slab's 4 methods with dispersion agree on the sign, and span 0.60 eV, or 39% of r²SCAN+rVV10's value. RPBE, without dispersion, has the same sign as r²SCAN+rVV10.", "zero_point_term_to_add_eV": {"r²SCAN+rVV10": 0.08}}], "states": {"about": "All of these are r²SCAN+rVV10's, unless a key names another method. An atom's number is its place in the cell, and a bonded neighbour is any atom within about 1.3 times the sum of the covalent radii, which at a saddle can be a mere contact. Energies count from the surface before the step, with any arriving gas far away. Stiff vibrations are the harmonic ones above 1300 cm⁻¹, of the atoms around the reacting bonds alone. Bader's charges are left out where their basins were doubtful, and on a slab with covalent bonds between like atoms, where their signs can mislead. Löwdin's are on another scale, and are too positive by the electrons that their orbitals miss, as their mean shows. Atoms' moments are Hirshfeld's. A slab's gap and edges are those of the whole thin slab at its k-points, surface states and underside included, so they aren't the material's own. Those points omit Γ, so they can overstate even the slab's gap, and serve only to compare states. Where a molecule has no bound empty level, its LUMO is a state of its box. The dipole is the whole cell's, and is positive where its positive end is on top.", "in_order": [{"state": "the surface before the step", "is": "a minimum", "stiff_vibrations_per_cm": [2179, 2180, 2191], "bonded_neighbours_Å": {"C30": "Si15 1.84, Si14 1.85, Si46 1.85", "C31": "Si15 1.84, Si16 1.85, Si47 1.85"}, "loewdin_charges_e": {"C30": -0.78, "C31": -0.78, "mean of all atoms": 0.04}, "moments_muB": {"cell": 2.0, "C31": 0.61, "C30": 0.61, "Si15": 0.11}, "gap_eV": {"r²SCAN+rVV10": 1.62, "HSE06-D3(BJ)": 2.3}, "band_edges_from_the_vacuum_eV": {"r²SCAN+rVV10": {"highest_filled": -5.94, "lowest_empty": -4.33}, "HSE06-D3(BJ)": {"highest_filled": -6.32, "lowest_empty": -4.02}}, "dipole_e_Å": -2.42}, {"state": "the arriving gas", "is": "a molecule of SiH₂Cl₂", "lengths_Å": {"Si223–Cl224": 2.04}, "stiff_vibrations_per_cm": [2268, 2280], "bonded_neighbours_Å": {"Si223": "H226 1.47, H227 1.47, Cl224 2.04, Cl225 2.04", "Cl224": "Si223 2.04"}, "loewdin_charges_e": {"Si223": 0.97, "Cl224": -0.24, "mean of all atoms": 0.07}, "homo_lumo_gap_eV": {"r²SCAN+rVV10": 7.38, "HSE06-D3(BJ)": 8.03}}, {"state": "the adsorbed complex", "is": "a minimum off the path, the lowest that was found with the gas whole, which may lie at another site", "energy_eV": -0.33, "lengths_Å": {"Si223–Cl224": 2.04, "H226–Si15": 3.03, "H226–C30": 2.64}, "stiff_vibrations_per_cm": [2167, 2174, 2183, 2235, 2272], "bonded_neighbours_Å": {"Si15": "H207 1.49, C31 1.84, C30 1.84, C27 1.91", "C30": "Si15 1.84, Si14 1.84, Si46 1.85", "Si223": "H227 1.47, H226 1.48, Cl225 2.04, Cl224 2.04", "Cl224": "Si223 2.04", "H226": "Si223 1.48"}, "loewdin_charges_e": {"Si15": 0.96, "C30": -0.78, "Si223": 0.94, "Cl224": -0.23, "H226": -0.1, "mean of all atoms": 0.04}, "moments_muB": {"cell": 2.0, "C31": 0.61, "C30": 0.6}, "gap_eV": {"r²SCAN+rVV10": 1.6, "HSE06-D3(BJ)": 2.27}, "dipole_e_Å": -2.38}, {"state": "the surface after the step", "is": "a minimum", "energy_eV": -1.55, "lengths_Å": {"Si223–C31": 1.93, "Cl224–C30": 1.83, "Si223–Cl224": 3.37}, "stiff_vibrations_per_cm": [2163, 2200, 2211, 2242, 2264], "bonded_neighbours_Å": {"C30": "Cl224 1.83, Si14 1.88, Si15 1.88, Si46 1.91", "C31": "Si15 1.90, Si16 1.92, Si223 1.93, Si47 1.95", "Si223": "H226 1.47, H227 1.48, C31 1.93, Cl225 2.07", "Cl224": "C30 1.83"}, "loewdin_charges_e": {"C30": -0.72, "C31": -0.98, "Si223": 0.84, "Cl224": -0.02, "mean of all atoms": 0.04}, "gap_eV": {"r²SCAN+rVV10": 3.32, "HSE06-D3(BJ)": 3.95}, "band_edges_from_the_vacuum_eV": {"r²SCAN+rVV10": {"highest_filled": -6.08, "lowest_empty": -2.75}, "HSE06-D3(BJ)": {"highest_filled": -6.46, "lowest_empty": -2.51}}, "dipole_e_Å": -2.56}]}, "structures": {"about": "Positions in Å of the reacting groups and the atoms that hold them, with the vacuum along +z. The slab is periodic in its plane, so two bonded atoms may be printed a cell apart. The minima and saddles are r²SCAN+rVV10's.", "the surface before the step": "Si14 3.06 8.78 12.76; Si15 6.15 8.79 12.77; Si16 9.24 8.78 12.76; C30 4.61 9.50 12.06; C31 7.69 9.50 12.06; Si46 4.61 9.75 10.23; Si47 7.69 9.75 10.23", "the surface after the step": "Si14 3.05 8.70 12.76; Si15 6.17 8.70 12.78; Si16 9.25 8.73 12.75; C30 4.61 9.56 12.15; C31 7.69 9.72 12.26; Si46 4.61 9.76 10.25; Si47 7.69 9.79 10.31; Si223 7.93 11.02 13.66; Cl224 4.60 11.09 13.16; Cl225 7.33 12.99 13.76; H226 7.35 10.41 14.87; H227 9.39 11.18 13.87"}, "run_times": ["relaxations with the learned potential PET-MAD and D3(BJ) (222 atoms): 36 s on 8 vCPUs (Intel Xeon).", "r²SCAN+rVV10 relaxation in our DFT code, with the learned potential PET-MAD choosing the steps, 10 runs (222 to 227 atoms): 77 to 564 s each on 16 vCPUs (AMD EPYC).", "r²SCAN+rVV10 single point in our DFT code, with a search for lower electronic states, 10 runs (222 to 227 atoms): 279 to 553 s each on 16 vCPUs (AMD EPYC).", "search for the step's paths with the learned potential PET-MAD and D3(BJ), 2 runs (227 atoms): 820 to 3,412 s each on 16 vCPUs (AMD EPYC, Intel Xeon).", "r²SCAN+rVV10 relaxation of a molecule in our DFT code, with the learned potential PET-MAD choosing the steps (5 atoms): 17 s on 8 vCPUs (AMD EPYC).", "r²SCAN+rVV10 single point of a molecule in our DFT code, with a search for lower electronic states (5 atoms): 21 s on 8 vCPUs (AMD EPYC).", "r²SCAN+rVV10 search for saddles and their ends in our DFT code, with the learned potential PET-MAD choosing the steps, 2 runs (227 atoms): 21,493 to 24,235 s each on 16 vCPUs (AMD EPYC).", "search for the lowest product with the learned potential PET-MAD and D3(BJ) (227 atoms): 450 s on 16 vCPUs (AMD EPYC).", "rev-vdW-DF2 single point of a molecule in our DFT code, with a search for lower electronic states (5 atoms): 11 s on 8 vCPUs (AMD EPYC).", "RPBE single point of a molecule in our DFT code, with a search for lower electronic states (5 atoms): 7 s on 8 vCPUs (AMD EPYC).", "HSE06-D3(BJ) single point of a molecule in our DFT code, with a search for lower electronic states (5 atoms): 16 s on 8 vCPUs (AMD EPYC).", "ωB97M-V single point of a molecule in our DFT code, with a search for lower electronic states (5 atoms): 42 s on 8 vCPUs (AMD EPYC).", "rev-vdW-DF2 single point in our DFT code, with a search for lower electronic states, 4 runs (222 to 227 atoms): 140 to 636 s each on 16 vCPUs (AMD EPYC, Intel Xeon).", "RPBE single point in our DFT code, with a search for lower electronic states, 4 runs (222 to 227 atoms): 113 to 228 s each on 16 vCPUs (AMD EPYC).", "HSE06-D3(BJ) single point in our DFT code, with a search for lower electronic states, 4 runs (222 to 227 atoms): 28 to 53 s each on one H200.", "ωB97M-V single point in our DFT code, with a search for lower electronic states, 4 runs (222 to 227 atoms): 74 to 100 s each on one H200.", "r²SCAN+rVV10 force constants by finite differences in our DFT code, 4 runs (222 to 227 atoms): 1,805 to 3,405 s each on 16 vCPUs (AMD EPYC).", "r²SCAN+rVV10 force constants by finite differences in our DFT code (5 atoms): 58 s on 8 vCPUs (AMD EPYC)."]}